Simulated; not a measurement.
{"formula": "K2Zn2(SO4)3", "space_group": "P2_13", "property": "spin–orbit splittings at the band edges", "method": {"name": "r²SCAN with spin–orbit coupling", "program": "dft", "known_error": "In our tests on 11 semiconductors with no atom heavier than tellurium, r²SCAN's split-off energies were typically 5% under the measured ones (in Carrier and Wei, arXiv:cond-mat/0403409), while its gaps are usually too narrow, and its spin splittings have had only one test against measurement (Sakano et al., arXiv:1205.3005)."}, "notes": ["The bands, and so the gap, were made self-consistent with spin–orbit coupling, with no atom moved.", "Coordinates of k are in the reciprocal axes of the conventional cell.", "The remaining notes are on the crystal's structure and ground state.", "The gap in r²SCAN is typically 20 to 30% too narrow, by our tests."], "values": {"r²SCAN_gap_without_the_coupling_eV": 5.54, "r²SCAN_gap_with_the_coupling_eV": 5.54, "valence_top_at": "near k = (0.33, 0, 0)", "conduction_bottom_at": "Γ", "valence_spin_splitting_meV": 4, "conduction_spin_splitting_meV": 0, "conduction_spin_splitting_coefficient_α_eV_Å": "under 0.05"}, "structure": {"cell": {"a": 9.919}, "sites": [["K", "4a", 0.0502, 0.0502, 0.0502], ["K", "4a", 0.8153, 0.8153, 0.8153], ["Zn", "4a", 0.3354, 0.3354, 0.3354], ["Zn", "4a", 0.592, 0.592, 0.592], ["S", "12b", 0.0194, 0.2188, 0.3769], ["O", "12b", 0.0002, 0.5779, 0.1701], ["O", "12b", 0.0036, 0.5559, 0.7567], ["O", "12b", 0.0367, 0.8109, 0.2255], ["O", "12b", 0.0967, 0.8373, 0.7444]], "relaxed_in": "r²SCAN", "starting_structure": "a calculated one from the Materials Project"}, "ground_state": {"method": "r²SCAN", "program": "dft", "energy_above_hull_meV_per_atom": 1, "magnetic_order": "none"}, "notes_on_the_results": {"notes": ["Without the coupling, neither edge is a threefold level that lies clear of the other bands, so no split-off energy is given.", "Spins at the valence edge: the band's two branches lie 3.7 meV apart. The edge lies 0.106 Å⁻¹ from X, where time reversal makes them meet, and 14 meV higher than the band there. That is more than the splitting, so the edge has been moved by something else, and no linear coefficient describes it.", "Spins at the conduction edge: the band's two branches lie within 1 meV of each other. Near Γ they have no splitting that is linear in k, or one with a coefficient under 0.05 eV Å."]}, "run_times": {"this_property": ["r²SCAN+SOC single point with band energies (76 atoms, 3×3×3 k-mesh, with a search for the band edges over many further k-points): 17 min on 16 vCPUs (Intel Xeon)."]}}